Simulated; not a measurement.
{"property": "capture of carriers at a defect's level", "host": "β-Ga₂O₃", "formula": "Ga2O3", "space_group": "C2/m", "defect": "F on a site of O next to Ge on a site of Ga", "symbol": "F_O–Ge_Ga", "level": "(+2/+1)", "lies_on": "site 1 of Ga's 2 kinds (4 O at a mean 1.84 Å in the crystal) and site 1 of O's 3 kinds (3 Ga at a mean 1.91 Å in the crystal)", "series": ["Capture at the levels of F_O–Ge_Ga in β-Ga₂O₃", "Capture at the (+2/+1) level of F_O in β-Ga₂O₃, alone and with a neighbouring defect", "Capture at the (+2/+1) level of Ge_Ga in β-Ga₂O₃, alone and with a neighbouring defect"], "method": "Every value is calculated by DFT, and not measured, in our plane-wave PAW DFT code. Each is under its method's name: the screened hybrid HSE06; DD-r²SCAN, which is r²SCAN with a share of 1/ε∞ = 0.265 of unscreened exact exchange; the middle-range hybrid HISS; or plain r²SCAN, whose gap is too narrow. The cell has 170 sites, on r²SCAN's lattice, with one mean-value k-point and smooth cutoffs centred on 510 eV (HSE06 and HISS) and 570 eV (DD-r²SCAN and r²SCAN). Each charge's start came from a search of many sites, shapes and spins in r²SCAN and HSE06, on an earlier build. HSE06 relaxed those starts. To find two states that a downhill path joins, one charge's structure is then given the other charge and relaxed. Each method relaxed both states at those spins, and followed each along the line through the minima, with closed shells kept unpolarised. Lower electronic states were searched for at both minima's structures, and not at the other points. The points take a looser SCF tolerance than the default, which moved a test's energy by under 0.2 meV. Where the carrier leaves its orbital on the defect, the difference of the two curves is extended as a straight line. Levels have Kumagai and Oba's correction (Phys. Rev. B 89, 195205), and count from that method's own band edges. The ions beyond the cell are added, as a second vibration that a point charge displaces, to the relaxation energies, Huang–Rhys factors, light, barriers and cross-sections. Cross-sections follow Alkauskas, Yan and Van de Walle (Phys. Rev. B 90, 075202), on each method's anharmonic curves. All take HSE06's electron–phonon coupling with the bands within 26 meV of the edge, uncorrected for the cell's charge, and a point charge's Sommerfeld factor at HSE06's harmonic mean mass. That analysis is by our own code. There is no spin–orbit coupling, dispersion term, vibrational entropy or narrowing of the gap by vibrations.", "lab_check": {"result": "This kind missed most of the marks that were set before it was compared with measurements. Only its levels passed. The figures are HSE06's, mostly for Si, Ge and GaN, and no gate oxide or silicon nitride was checked.", "levels": "Passed in HSE06 and DD-r²SCAN, and missed in the other two. 55 of 57 were found, and missed by 0.13 eV on average (10% of the gap), and by up to 0.67. DD-r²SCAN's missed by 0.13, HISS's by 0.18 and r²SCAN's by 0.28. Differences within a host missed by 0.14 eV, which is 90% of their mean size, though those over 0.2 eV had the right sign in 93% of pairs. The only three in oxides (Ga₂O₃ and ZnO) were all about 0.4 eV too shallow (34 to 71% of their depth). HSE06's gaps of GaN and AlN are 8% too narrow, and the other hybrids' 5 to 16% too wide. Oxides' gaps may be further off.", "relaxation_energies": "Missed. 20 were too large by 0.17 eV on average (53% of the measured mean), as an offset and not a factor, and the other hybrids' were larger still. In GaN about 0.07 eV of that comes from how the measured ones are defined. Changes within a host were good to 28%, and those over 0.1 eV had the right sign in 96% of pairs. Ten phonon energies were 37% too low, largely as they leave out the ions beyond the cell.", "light": "Missed. All 16 energies were too low, by 0.45 eV on average (17%; DD-r²SCAN's missed by 12% and HISS's by 11%) and by up to 1.3 in ZnO, though changes over 0.2 eV within a host all had the right sign. Ten widths in GaN were within 11% on average, but their order was unreliable.", "cross_sections": "Missed badly. 30 of 44 got a value. The 16 that release under three times their relaxation energy were off by a median factor of 10, and by up to 10⁵. The other 14 were off by a median factor of about 6,000, and by up to 10¹⁰ or more, nearly all too low, as were all 7 at attractive centres.", "barriers": "Missed. The cross-sections' own had a value for only 11, which missed by 0.02 eV on average, or as much as their size. Of the 16 classical barriers on the curves, 8 were under 0.1 eV, and the rest were 0.12 to 2.3 eV. So a high barrier or a small cross-section here doesn't show that the real capture is slow."}, "known_error": "A random sample, of 69 levels of 25 defects, was repeated in HSE06 in a cell about twice as large, at one k-point. In gaps over 2 eV the levels moved by 0.3% of the gap on average, the relaxation energies by 1.5% of their mean and the barriers by 5% of theirs. In narrower gaps those were 1.3%, 7% and 27%, the last mostly in a few cases. Cross-sections typically moved under twofold, but at worst by over 10⁵ (in Ge). By the later, fuller set of those repeats, about one in nine distances between the minima, and one in seven Huang–Rhys factors, moved by 10% or more. Searching 26 crossings in all coordinates changed their barriers by about 20% of their mean, and lowered 5 by over 0.1 eV. In a small cell, VASP's HSE06 repeated 172 sums of the two relaxation energies to 0.3% of their mean in the wider gaps, and to 0.5% in the narrower. In one more it ended in another electronic state, and was 55% higher. A barrier that rests on an extended curve is rough. Searching 61 defects again, with three times the random moves, found a lower state at 7 of their 183 stable charges (4%).", "definitions": "Q is the mass-weighted distance along the straight line from the higher charge's minimum (x = 0) to the lower's (x = 1). A charge's relaxation energy is its energy at the other's structure above its own minimum. Its phonon energy is from the cell's curvature along Q about that minimum, and its Huang–Rhys factor counts the phonons in its relaxation. A barrier on the curves is the least classical energy at which the two states meet, with the carrier at its band's edge. Tunnelling or a crossing off the line can make a real activation energy far lower, and a repulsive centre's field adds to it. Marcus's is (released − λ)²/4λ, for the mean relaxation energy λ, where the two are within twofold. A capture is inverted if it releases more than the final charge's relaxation energy. Light's energies are vertical ones, between the level and that band's edge. They're given where they lie in the gap and both charges keep the carrier on the defect, and don't show that it glows. A width is at half height, for a Gaussian. It takes one vibration along the line for all those in the cell, and so is narrower than they would give wherever soft and stiff ones both take part. A cross-section is for direct capture by many phonons alone, into one final structure, and is the coefficient over √(3kT/m), with the density-of-states mass. It leaves out capture through excited or hydrogen-like states, other vibrations, Auger capture and light, so a real one can be far larger. The carrier is taken to be in its band, though many oxides trap holes by themselves. A host's atom between the sites, with an empty site beside it, has sometimes just swung aside by about 1 Å, with its bonds whole. A small v is a vacancy.", "notes_with_values_in_HSE06_unless_they_name_another_method": ["In this host HSE06 traps a hole with no defect, about 0.24 eV from its band's edge. So a defect binds one only by as much as its level is deeper than that.", "Some of these results are doubtful; see the notes after them."], "band_gap_eV": {"HSE06": 4.21, "DD-r²SCAN": 5.54, "HISS": 5.39, "r²SCAN": 3.02}, "level_above_valence_band_eV": {"HSE06": 3.9, "DD-r²SCAN": 4.62, "HISS": 4.69, "r²SCAN": 2.89}, "distance_between_the_minima_u½Å": {"HSE06": 3.19, "DD-r²SCAN": 3.37, "HISS": 3.39, "r²SCAN": 3.1}, "longest_move_of_an_atom_Å": {"HSE06": 0.5, "DD-r²SCAN": 0.55, "HISS": 0.54, "r²SCAN": 0.48}, "part_of_each_relaxation_energy_from_ions_beyond_the_cell_eV": 0.3, "states": [{"charge": 2, "net_spin_μB": 0, "structure_in_HSE06": "One F lies on a 3-fold site of O, with 1 Ge at 1.80 Å, 2 Ga at 2.35 to 2.36 Å and 9 O at 2.72 to 2.95 Å. One Ge lies on a 4-fold site of Ga, with 3 O at 1.72 to 1.73 Å and 1 F at 1.80 Å. Those two atoms are 1.80 Å apart. Only an atom's twelve nearest neighbours are counted, and others may be as near as the last.", "relaxation_energy_eV": {"HSE06": 2.11, "DD-r²SCAN": 2.36, "HISS": 2.43, "r²SCAN": 1.92}, "phonon_energy_meV": {"HSE06": 44, "DD-r²SCAN": 47, "HISS": 47, "r²SCAN": 43}, "Huang_Rhys_factor": {"HSE06": 45.0, "DD-r²SCAN": 48.0, "HISS": 50.0, "r²SCAN": 41.0}}, {"charge": 1, "net_spin_μB": 1, "structure_in_HSE06": "One F lies on a 3-fold site of O, with 2 Ga at 2.00 Å, 1 Ge at 2.19 Å and 1 O at 2.45 Å. One Ge lies on a 4-fold site of Ga, with 3 O at 1.80 to 1.81 Å and 1 F at 2.19 Å. Those two atoms are 2.19 Å apart.", "relaxation_is_a_rough_one_from_an_extended_curve_in": "HSE06, DD-r²SCAN, HISS and r²SCAN", "relaxation_energy_eV": {"HSE06": 1.67, "DD-r²SCAN": 2.21, "HISS": 2.31, "r²SCAN": 1.35}, "phonon_energy_meV": {"HSE06": 40, "DD-r²SCAN": 44, "HISS": 44, "r²SCAN": 38}, "Huang_Rhys_factor": {"HSE06": 38.0, "DD-r²SCAN": 47.0, "HISS": 49.0, "r²SCAN": 31.0}}], "electron_capture": {"reaction": "F_O–Ge_Ga(+2) + e⁻ → F_O–Ge_Ga(+1)", "centre": "attractive", "energy_released_eV": {"HSE06": 0.31, "DD-r²SCAN": 0.92, "HISS": 0.7, "r²SCAN": 0.13}, "barrier_rests_on_an_extended_curve_in": "HSE06, DD-r²SCAN, HISS and r²SCAN", "Marcus's_barrier_eV": {"HSE06": 0.33, "DD-r²SCAN": 0.2, "HISS": 0.29, "r²SCAN": 0.35}, "absorbed_light_that_frees_the_carrier_eV": {"HSE06": 2.42, "DD-r²SCAN": 3.28, "HISS": 3.13, "r²SCAN": 2.04}, "doubts_on_the_cross_section": "An attractive centre often captures much faster through its hydrogen-like states.", "direct_multiphonon_cross_section_at_300_K_cm²": {"HSE06": 8.8e-17, "DD-r²SCAN": 4.6e-15, "HISS": 9.8e-17, "r²SCAN": 6.6e-17}, "its_range_among_the_hybrids_in_decades": 1.7, "in_HSE06": {"coupling_eV_per_u½Å": 0.32, "coupling_taken_at": "F_O–Ge_Ga(+1)", "Sommerfeld_factor_at_300_K": 15.0, "coefficient_at_300_K_cm³_per_s": 2e-09, "cross_section_cm²": {"150 K": 1.9e-19, "450 K": 1.5e-15}, "its_activation_energy_near_300_K_eV": 0.21}}, "hole_capture": {"reaction": "F_O–Ge_Ga(+1) + h⁺ → F_O–Ge_Ga(+2)", "centre": "repulsive", "energy_released_eV": {"HSE06": 3.9, "DD-r²SCAN": 4.62, "HISS": 4.69, "r²SCAN": 2.89}, "Marcus's_barrier_eV": {"HSE06": 0.53, "DD-r²SCAN": 0.6, "HISS": 0.57, "r²SCAN": 0.24}, "emitted_light_eV": {"HSE06": 1.79, "DD-r²SCAN": 2.26, "HISS": 2.26, "r²SCAN": 0.98}, "its_width_at_0_K_eV": {"HSE06": 0.66, "DD-r²SCAN": 0.67, "HISS": 0.69, "r²SCAN": 0.63}, "doubts_on_the_cross_section": "A point charge overstates the repulsion of so heavy or weakly screened a carrier.", "direct_multiphonon_cross_section_at_300_K_cm²": {"HSE06": "under 1e-24", "DD-r²SCAN": "under 1e-24", "HISS": "under 1e-24", "r²SCAN": 4.6e-24}, "in_HSE06": {"coupling_eV_per_u½Å": 0.005, "coupling_taken_at": "F_O–Ge_Ga(+1)", "Sommerfeld_factor_at_300_K": 1.4e-05}}, "agreement_between_methods": {"the_level_lies": {"in the gap's upper half": "HSE06, DD-r²SCAN, HISS and r²SCAN"}, "the_lower_barrier_on_the_curves_is": {"the electron's": "HSE06, DD-r²SCAN and HISS", "the hole's": "r²SCAN"}, "the_electron's_capture_is": {"not inverted": "HSE06, DD-r²SCAN, HISS and r²SCAN"}, "the_hole's_capture_is": {"inverted": "HSE06, DD-r²SCAN, HISS and r²SCAN"}, "range_of_λ_among_the_hybrids_as_percent_of_its_mean": 22}, "atoms_in_HSE06": {"orbital_that_takes_the_carrier": "By Löwdin's projections at x = 0.6 and one k-point, which can make like atoms differ, it has 34% on Ge1 (mostly s), 9% on O3 (mostly p), 6% on F1 (mostly p), 6% on O1 (mostly p) and 6% on O2 (mostly p), and 10% on the half of the atoms that is furthest from the defect.", "bonds_and_near_distances_that_change_most_Å_from_+2_to_+1": ["F1–Ge1 1.800 → 2.189", "Ga2–F1 2.359 → 1.997", "Ga1–F1 2.350 → 1.998", "Ga4–O3 2.170 → 2.042", "Ga3–O3 2.164 → 2.043", "O3–Ge1 1.727 → 1.815"], "columns": "atom | place at x = 0, in Å from the defect's middle | move to x = 1, in Å | moments at x = 0 and 1, in μB | Bader charges likewise", "nearest_atoms": ["F1 | 0.28 0.00 0.85 | -0.04 0.00 0.50 | 0.00 0.11 | -0.79 -0.81", "Ge1 | -0.28 0.00 -0.85 | 0.13 0.00 0.06 | 0.00 0.42 | 2.56 1.98", "O1 | -1.17 1.48 -0.90 | -0.02 -0.01 -0.08 | 0.00 0.08 | -1.31 -1.31", "O2 | -1.17 -1.48 -0.91 | -0.02 0.01 -0.07 | 0.00 0.08 | -1.31 -1.31", "O3 | 1.07 0.00 -1.93 | 0.03 0.00 -0.18 | 0.00 0.12 | -1.32 -1.32", "Ga1 | -0.17 -1.66 2.46 | 0.01 0.05 0.00 | 0.00 0.01 | 2.05 2.07", "Ga2 | -0.17 1.66 2.46 | 0.01 -0.05 -0.01 | 0.00 0.01 | 2.05 2.07", "Ga3 | 1.29 1.55 -3.42 | 0.00 -0.02 -0.02 | 0.00 0.01 | 2.05 2.05", "Ga4 | 1.29 -1.56 -3.42 | 0.01 0.03 -0.02 | 0.00 0.01 | 2.05 2.05"]}, "curves_in_HSE06": {"columns": "x | Q in u½Å | the cell's energy in eV above its own minimum, of F_O–Ge_Ga(+2) | of F_O–Ge_Ga(+1). Brackets mark a point that the curve leaves out, as one charge's electrons are changing their state there or before it, and a dash one that wasn't obtained.", "points": ["-0.89 | -2.83 | 2.637 | (2.983)", "-0.68 | -2.18 | 1.434 | (1.785)", "-0.47 | -1.51 | 0.631 | (0.984)", "-0.26 | -0.82 | 0.170 | (0.519)", "0.00 | 0.00 | 0.000 | (0.323)", "0.20 | 0.64 | 0.089 | (0.341)", "0.40 | 1.28 | 0.333 | (0.362)", "0.60 | 1.91 | 0.710 | 0.242", "0.80 | 2.55 | 1.205 | 0.073", "1.00 | 3.19 | 1.812 | 0.000", "1.29 | 4.10 | 2.869 | 0.182", "1.51 | 4.83 | 3.880 | 0.615", "1.76 | 5.62 | 5.167 | 1.410", "2.02 | 6.44 | 6.716 | 2.606"]}, "host_crystal": {"primitive_cell_Å": ["0.0000 3.0398 0.0000", "-1.3888 0.0000 5.6410", "6.1283 -1.5199 0.0022"], "supercell_matrix": [[-2, -2, -1], [-4, 1, 0], [1, -1, -2]], "nearest_image_Å": 12.6, "means_over_directions_in_r²SCAN": {"optical_permittivity": 3.78, "static_permittivity": 11.0, "mean_longitudinal_optical_phonon_meV": 80}, "masses_of_one_band_and_valley_in_HSE06": {"electron": {"density_of_states": 0.27, "harmonic_mean": 0.27}, "hole": {"density_of_states": 3.7, "harmonic_mean": 3.6}}}, "notes_on_the_results": {"notes_with_values_in_HSE06_unless_they_name_another_method": ["This F_O–Ge_Ga(+2) lies 0.05 eV above the lowest that was found at that charge, which lies on site 1 of O's 3 kinds (3 Ga at a mean 1.91 Å in the crystal) and site 2 of Ga's 2 kinds (6 O at a mean 2.00 Å in the crystal). The level between the two charges' lowest states, which needs a change of site, is at 3.94 eV from the valence band's edge.", "F_O–Ge_Ga(+1) is never the lowest charge (a negative U), by at least 0.25 eV: +2 and 0 are equal at 3.69 eV from the valence band's edge, though their lowest states and its own aren't all on one kind of site.", "In the search for starts this pair at +2 and +1 lay above its separated parts at every Fermi level, so there it isn't bound, and would last only while they can't move."]}, "run_times": ["HSE06 relaxation and search for lower electronic states in our DFT code, 3 runs (170 atoms): 22 to 29 s each on one H100.", "HSE06 in our DFT code: both charges' relaxations, the points of both curves, and the searches for lower electronic states (170 atoms): 267 s on one H100.", "HSE06 relaxation of the perfect supercell, and band edges in the primitive cell, in our DFT code (170 atoms): 19 s on one H200.", "HSE06 electron–phonon couplings with the band edges in our DFT code (170 atoms): 125 s on one H100.", "DD-r²SCAN in our DFT code: both charges' relaxations, the points of both curves, and the searches for lower electronic states (170 atoms): 266 s on one H100.", "DD-r²SCAN relaxation of the perfect supercell, and band edges in the primitive cell, in our DFT code (170 atoms): 23 s on one H200.", "HISS in our DFT code: both charges' relaxations, the points of both curves, and the searches for lower electronic states (170 atoms): 307 s on one H100.", "HISS relaxation of the perfect supercell, and band edges in the primitive cell, in our DFT code (170 atoms): 51 s on one H200.", "r²SCAN in our DFT code: both charges' relaxations, the points of both curves, and the searches for lower electronic states (170 atoms): 877 s on 32 vCPUs (Intel Xeon 6975P-C).", "r²SCAN relaxation of the perfect supercell, and band edges in the primitive cell, in our DFT code (170 atoms): 30 s on 32 vCPUs (AMD EPYC)."]}